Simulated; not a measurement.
{"formula": "MgCr2O4", "space_group": "Cmcm", "property": "the elastic constants, and the bulk, shear and Young's moduli, in a hybrid", "method": {"name": "small strains in a hybrid, starting from the crystal as relaxed in PBE0", "program": "dft", "run_in": "PBE0", "as_run": ["The DFT code strained the relaxed crystal in PBE0. Its stresses aren't corrected for its coarse k-mesh, since we make no such correction for a magnetic insulator."], "in_general": "The crystal is strained slightly along each independent direction, in the hybrid that relaxed it and its own magnetic order. Each cell's atoms are relaxed on a coarse k-mesh, and r²SCAN's change of stress on a fine one corrects for that, except in a magnetic or correlated insulator, or where a strain nearly closes r²SCAN's gap. The moduli are Hill's means at 0 K. The DFT code relaxes the crystal and each strained cell's atoms, and gives the stresses. Our own scripts combine them and fit the constants."}, "notes": ["The DFT code strained the relaxed crystal in PBE0. Its stresses aren't corrected for its coarse k-mesh, since we make no such correction for a magnetic insulator."], "values": {"bulk_modulus_in_GPa": 206, "shear_modulus_in_GPa": 106, "Young's_modulus_in_GPa": 271}, "structure": {"cell": {"a": 2.845, "b": 9.474, "c": 9.653}, "sites": [["Mg", "4c", 0, 0.1119, 0.25], ["Cr", "8f", 0, 0.3675, 0.0712], ["O", "4a", 0, 0, 0], ["O", "4c", 0, 0.4615, 0.25], ["O", "8f", 0, 0.2709, 0.6135]], "relaxed_in": "PBE0", "starting_structure": "a calculated one from the Materials Project"}, "notes_on_the_results": {"notes": ["Elastic constants in GPa (atoms relaxed under strains of about 1%, x along a and y in the plane of a and b, averaged over magnetic domains): C₁₁ = 416, C₁₂ = 116, C₁₃ = 73.6, C₂₂ = 387, C₂₃ = 142, C₃₃ = 389, C₄₄ = 137, C₅₅ = 43.2, C₆₆ = 121.", "A polycrystal, by Hill's mean: bulk modulus 206 GPa, shear modulus 106 GPa, Young's modulus 271 GPa, Poisson's ratio 0.28."]}, "run_times": {"this_calculation": ["PBE0 relaxation in a fixed cell for the elastic constants, 9 runs (28 atoms, 24 k-points, spin-polarised): from 73 s (4 steps) to 3.2 min (5 steps) on 16 vCPUs, summing to 16 min."]}}